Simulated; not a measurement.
{"material": "amorphous Si₀.₆Hf₀.₄O₁.₄₅N₀.₃₆ on monolayer WS₂", "family": "amorphous insulators on monolayer channels", "design": {"channel": "WS2", "host": "Si", "guest": "Hf", "share": 0.4, "nitrogen": 0.2}, "what": "one cell of amorphous Si₀.₆Hf₀.₄O₁.₄₅N₀.₃₆", "formula": "Hf16N14O59Si24", "method": "Quenched from the melt with the learned potential PET-MAD, which also gave the vibrations, and relaxed with its cell in r²SCAN (our DFT code). The gap with vibrations is from one snapshot, so its difference from the gap at rest is noisy. A gap is at Γ. It passes over one filled level for every 20 anions, and up to as many empty ones that are spread over fewer than ten atoms. The optical permittivity is from r²SCAN in VASP.", "check_against_measurements": {"summary": "This method failed its check, against 20 barriers for holes by photoemission on MoS₂ and WS₂ of one or more layers. A change of insulator was 1.31 eV off (root mean square), where 0.5 was allowed and predicting no change gives 1.28. The values were 1.0 eV off, and the worst, one each of TiO₂ and ZnO, 2.5 eV. Three changes of channel on silica were 0.95 eV off, against 0.57. Six conduction edges by internal photoemission were from 0.4 eV too low to 1.4 eV too high. These figures are from before hydrogen was tethered to the anions in the melt. The channel's gap, which the barrier for electrons subtracts, is unchecked, as are the density, the permittivity and the bonds.", "properties": {}}, "caveats": ["By our own rule, a cell is partly crystallised if its cations' strongest Bragg peak is over half a perfect crystal's. Glassy ones have 0.15 to 0.4 of it, and some lie between.", "The hybrid's gaps of these glasses can miss those of real films by about 2 eV either way. Silica's is 9.9 eV against a measured 8.9 (Afanas'ev and Stesmans, 2000)."], "quench_ps": 13.8, "partly_crystallised": false, "density_g_cm3": 4.964, "optical_permittivity_zz": 3.136, "gap_ev": {"r2scan": 4.239, "hse06": 5.211, "dielectric_dependent_pbe0": 6.585, "dielectric_dependent_pbe0_with_vibrations": 6.492}, "cations": {"Hf": {"anions_around": 5.938, "median_bond_angstrom": 2.134}, "Si": {"anions_around": 4.0, "median_bond_angstrom": 1.643}}, "largest_force_left_ev_angstrom": 0.036, "structure_from_learned_potential": {"lattice_angstrom": [[11.61, 0.0, 0.0], [0.0, 11.61, 0.0], [0.0, 0.0, 11.61]], "sites_fractional": [["Si", 0.2804, 0.9119, 0.9233], ["Hf", 0.4773, 0.774, 0.8186], ["Hf", 0.8235, 0.8028, 0.7206], ["Hf", 0.3514, 0.7392, 0.1495], ["Si", 0.8636, 0.1692, 0.8016], ["O", 0.8932, 0.3886, 0.2964], ["O", 0.9641, 0.7811, 0.0561], ["N", 0.6952, 0.2922, 0.4733], ["Si", 0.1427, 0.6117, 0.8267], ["O", 0.3121, 0.5005, 0.6692], ["O", 0.452, 0.4627, 0.9312], ["O", 0.5833, 0.103, 0.107], ["Hf", 0.9187, 0.4855, 0.6755], ["O", 0.107, 0.0552, 0.6493], ["O", 0.7353, 0.4306, 0.661], ["O", 0.8145, 0.2496, 0.9054], ["O", 0.0362, 0.6431, 0.905], ["O", 0.3543, 0.9996, 0.0047], ["O", 0.0047, 0.6191, 0.1816], ["Hf", 0.9217, 0.5911, 0.0212], ["O", 0.6317, 0.7417, 0.7198], ["Si", 0.4389, 0.4516, 0.6354], ["Hf", 0.8424, 0.237, 0.3828], ["Hf", 0.5233, 0.9655, 0.0418], ["O", 0.5826, 0.7244, 0.9351], ["O", 0.9812, 0.2344, 0.7616], ["Si", 0.1237, 0.1206, 0.3622], ["N", 0.6787, 0.8663, 0.0864], ["O", 0.4388, 0.3978, 0.5039], ["Hf", 0.5659, 0.3677, 0.3834], ["O", 0.7986, 0.8139, 0.891], ["Si", 0.3475, 0.4861, 0.1816], ["Si", 0.3882, 0.2672, 0.8005], ["O", 0.3273, 0.7514, 0.3203], ["O", 0.1217, 0.4215, 0.358], ["N", 0.8481, 0.4255, 0.068], ["N", 0.0241, 0.866, 0.2678], ["Si", 0.0498, 0.7595, 0.1662], ["O", 0.5284, 0.2291, 0.2924], ["Si", 0.6333, 0.8286, 0.2194], ["O", 0.0034, 0.5536, 0.5261], ["Si", 0.2088, 0.4097, 0.7097], ["O", 0.2345, 0.2007, 0.3807], ["Si", 0.7, 0.5899, 0.3234], ["Si", 0.7678, 0.3072, 0.5995], ["N", 0.719, 0.927, 0.6343], ["O", 0.2915, 0.4135, 0.0745], ["O", 0.7661, 0.6478, 0.0363], ["N", 0.1067, 0.8109, 0.5428], ["Si", 0.6063, 0.2207, 0.1779], ["Si", 0.312, 0.449, 0.94], ["O", 0.8313, 0.6121, 0.3543], ["O", 0.6843, 0.4693, 0.2461], ["O", 0.4821, 0.2457, 0.9042], ["O", 0.5652, 0.0905, 0.607], ["O", 0.4315, 0.5883, 0.1342], ["Si", 0.9877, 0.0012, 0.2082], ["O", 0.6346, 0.743, 0.505], ["O", 0.0852, 0.1009, 0.2299], ["O", 0.3283, 0.9078, 0.7828], ["O", 0.5191, 0.559, 0.6667], ["O", 0.9555, 0.0081, 0.0766], ["O", 0.5631, 0.3272, 0.0936], ["N", 0.1406, 0.9194, 0.8998], ["O", 0.1883, 0.712, 0.7374], ["O", 0.3522, 0.1443, 0.7499], ["O", 0.1842, 0.7664, 0.1262], ["O", 0.7617, 0.0725, 0.4656], ["Hf", 0.2589, 0.3626, 0.428], ["Si", 0.8087, 0.9646, 0.3836], ["Si", 0.6123, 0.8314, 0.6063], ["N", 0.19, 0.3216, 0.5966], ["O", 0.0124, 0.1795, 0.4307], ["N", 0.8353, 0.6411, 0.6617], ["O", 0.2728, 0.5762, 0.4665], ["O", 0.9793, 0.8543, 0.7527], ["O", 0.1308, 0.9943, 0.4196], ["Hf", 0.9687, 0.916, 0.9343], ["Si", 0.7079, 0.7635, 0.9892], ["Si", 0.0493, 0.8783, 0.4232], ["Si", 0.8018, 0.3852, 0.9344], ["O", 0.876, 0.0468, 0.2894], ["N", 0.9074, 0.3308, 0.5593], ["O", 0.2451, 0.5721, 0.2282], ["O", 0.4906, 0.8596, 0.1881], ["N", 0.7437, 0.2498, 0.2224], ["N", 0.1, 0.5074, 0.73], ["O", 0.6646, 0.4077, 0.9095], ["O", 0.4795, 0.8657, 0.6407], ["O", 0.6357, 0.695, 0.2592], ["O", 0.5381, 0.9391, 0.8602], ["Hf", 0.6737, 0.5964, 0.6008], ["Hf", 0.1373, 0.9007, 0.7056], ["Hf", 0.4638, 0.0229, 0.7245], ["Si", 0.2438, 0.6456, 0.3483], ["N", 0.2703, 0.3505, 0.8362], ["O", 0.9072, 0.8957, 0.4559], ["O", 0.7007, 0.9004, 0.3225], ["O", 0.2503, 0.5703, 0.909], ["N", 0.7682, 0.1769, 0.6805], ["O", 0.3606, 0.7916, 0.9618], ["Hf", 0.9904, 0.5345, 0.3511], ["Hf", 0.1433, 0.6427, 0.5719], ["O", 0.8794, 0.4746, 0.8575], ["O", 0.6313, 0.5358, 0.4359], ["Hf", 0.0516, 0.214, 0.6069], ["Si", 0.7924, 0.3841, 0.1933], ["Si", 0.7042, 0.069, 0.6012], ["Si", 0.5453, 0.3612, 0.9601], ["O", 0.8806, 0.0403, 0.8453], ["O", 0.3869, 0.4127, 0.2926], ["O", 0.4676, 0.3376, 0.7092], ["O", 0.108, 0.6709, 0.3697]]}, "structure_after_r2scan": {"lattice_angstrom": [[11.51, -0.047, -0.275], [-0.047, 11.698, 0.163], [-0.275, 0.163, 11.611]], "sites_fractional": [["Si", 0.2824, 0.9141, 0.9193], ["Hf", 0.4738, 0.783, 0.8153], ["Hf", 0.8164, 0.8037, 0.7182], ["Hf", 0.3572, 0.741, 0.1483], ["Si", 0.8648, 0.1678, 0.8015], ["O", 0.893, 0.3954, 0.2994], ["O", 0.9675, 0.78, 0.0536], ["N", 0.6957, 0.2924, 0.4699], ["Si", 0.1435, 0.6103, 0.8293], ["O", 0.3132, 0.4991, 0.6739], ["O", 0.4533, 0.46, 0.9368], ["O", 0.5879, 0.1037, 0.1151], ["Hf", 0.9174, 0.492, 0.673], ["O", 0.1071, 0.0523, 0.6469], ["O", 0.7361, 0.4318, 0.6532], ["O", 0.8211, 0.2514, 0.9006], ["O", 0.0373, 0.6444, 0.9031], ["O", 0.36, 0.0013, 0.9987], ["O", 0.004, 0.6213, 0.1855], ["Hf", 0.923, 0.5917, 0.0192], ["O", 0.6233, 0.7444, 0.7147], ["Si", 0.4384, 0.4464, 0.6414], ["Hf", 0.8434, 0.2426, 0.386], ["Hf", 0.5304, 0.9739, 0.0356], ["O", 0.5815, 0.7294, 0.9334], ["O", 0.9881, 0.2238, 0.7657], ["Si", 0.1215, 0.1212, 0.3686], ["N", 0.6839, 0.8679, 0.0843], ["O", 0.4396, 0.3921, 0.512], ["Hf", 0.558, 0.3689, 0.3858], ["O", 0.7968, 0.8135, 0.8888], ["Si", 0.3419, 0.4838, 0.1851], ["Si", 0.3847, 0.2622, 0.8091], ["O", 0.3422, 0.7364, 0.3192], ["O", 0.1148, 0.4208, 0.3688], ["N", 0.8498, 0.4263, 0.0669], ["N", 0.0262, 0.8656, 0.2685], ["Si", 0.0521, 0.7606, 0.1698], ["O", 0.5314, 0.2319, 0.2926], ["Si", 0.6357, 0.8298, 0.2153], ["O", 0.0042, 0.5616, 0.5283], ["Si", 0.2082, 0.4094, 0.7152], ["O", 0.2331, 0.2018, 0.3912], ["Si", 0.6981, 0.5881, 0.3165], ["Si", 0.7699, 0.3093, 0.5972], ["N", 0.7105, 0.9279, 0.625], ["O", 0.2916, 0.4069, 0.0789], ["O", 0.7686, 0.6493, 0.0378], ["N", 0.1106, 0.8073, 0.544], ["Si", 0.6101, 0.2212, 0.1829], ["Si", 0.3132, 0.4436, 0.9453], ["O", 0.8294, 0.614, 0.3555], ["O", 0.6847, 0.4712, 0.2396], ["O", 0.4819, 0.2415, 0.9148], ["O", 0.562, 0.0959, 0.5976], ["O", 0.4243, 0.5868, 0.1369], ["Si", 0.9874, 0.0014, 0.2073], ["O", 0.6142, 0.7451, 0.4994], ["O", 0.0817, 0.1041, 0.235], ["O", 0.3254, 0.9112, 0.7785], ["O", 0.523, 0.551, 0.6674], ["O", 0.9627, 0.0054, 0.0727], ["O", 0.5706, 0.329, 0.0964], ["N", 0.1407, 0.9185, 0.8955], ["O", 0.1926, 0.7097, 0.7404], ["O", 0.3503, 0.1422, 0.7539], ["O", 0.1871, 0.7671, 0.133], ["O", 0.7631, 0.0743, 0.4599], ["Hf", 0.2558, 0.3625, 0.437], ["Si", 0.8088, 0.9672, 0.3806], ["Si", 0.5998, 0.8335, 0.5989], ["N", 0.1907, 0.3217, 0.6035], ["O", 0.0109, 0.1773, 0.435], ["N", 0.8286, 0.6448, 0.6581], ["O", 0.2795, 0.5679, 0.469], ["O", 0.9735, 0.8575, 0.7492], ["O", 0.1333, 0.9936, 0.4232], ["Hf", 0.9697, 0.9152, 0.9325], ["Si", 0.7097, 0.766, 0.9895], ["Si", 0.0512, 0.8778, 0.424], ["Si", 0.8049, 0.3841, 0.9318], ["O", 0.8739, 0.042, 0.2815], ["N", 0.9109, 0.3348, 0.5623], ["O", 0.2374, 0.561, 0.2318], ["O", 0.4936, 0.8635, 0.18], ["N", 0.7503, 0.2514, 0.2243], ["N", 0.1008, 0.5067, 0.7331], ["O", 0.6649, 0.4015, 0.9054], ["O", 0.4688, 0.8709, 0.6336], ["O", 0.6338, 0.6955, 0.2518], ["O", 0.5395, 0.9474, 0.8526], ["Hf", 0.6658, 0.5996, 0.5935], ["Hf", 0.1343, 0.8979, 0.7048], ["Hf", 0.4598, 0.027, 0.7124], ["Si", 0.2506, 0.6373, 0.3478], ["N", 0.2692, 0.3462, 0.8428], ["O", 0.9098, 0.8978, 0.4548], ["O", 0.6979, 0.9004, 0.3222], ["O", 0.2513, 0.5653, 0.9151], ["N", 0.77, 0.1763, 0.6758], ["O", 0.3609, 0.7939, 0.9585], ["Hf", 0.9897, 0.5392, 0.3538], ["Hf", 0.1526, 0.6408, 0.5723], ["O", 0.8802, 0.4766, 0.8565], ["O", 0.6268, 0.5363, 0.4273], ["Hf", 0.0525, 0.2127, 0.6124], ["Si", 0.7923, 0.3871, 0.1919], ["Si", 0.7019, 0.0713, 0.5935], ["Si", 0.5478, 0.359, 0.962], ["O", 0.8731, 0.0383, 0.8463], ["O", 0.3855, 0.4107, 0.2988], ["O", 0.4644, 0.3338, 0.72], ["O", 0.1173, 0.6708, 0.3718]]}, "run_times": ["r²SCAN and HSE06 on the channel in our DFT code, 2 runs (3 to 12 atoms): 22 to 28 s each on 16 vCPUs (AMD EPYC, Intel Xeon).", "melt, quench and vibrations of the glass with PET-MAD, 6 runs (113 atoms): 1,573 to 2,464 s each on 4 vCPUs (AMD EPYC, Intel Xeon).", "r²SCAN relaxation of the glass in our DFT code, 6 runs (113 atoms): 252 to 396 s each on 16 vCPUs (AMD EPYC).", "levels of the glass in our DFT code, once with HSE06 and twice with dielectric-dependent PBE0, 6 runs (113 atoms): 564 to 727 s each on 16 vCPUs (AMD EPYC, Intel Xeon).", "melt and quench of the film with PET-MAD, 16 runs (133 atoms): 2,089 to 2,672 s each on 4 vCPUs (AMD EPYC).", "relaxation of the sheet on the film with PET-MAD and D3, 16 runs (169 atoms): 329 to 897 s each on 4 vCPUs (AMD EPYC).", "r²SCAN+rVV10 relaxation of the stack in our DFT code, 16 runs (169 atoms): 70 to 171 s each on 16 vCPUs (AMD EPYC, Intel Xeon)."]}